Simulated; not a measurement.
{"step": "H in the O vacancy → the vacancy + H on a nearby anion, in a cell of charge +1", "site": "a vacancy of O", "place": "0.0 Å into the amorphous Al₂O₃ from interface 2, the lower cation-terminated (001) face of In₀.₅Ga₀.₅As under Al₂O₃", "stack": "Al₂O₃ on cation-terminated In₀.₅Ga₀.₅As(001)", "series": ["the reactions of one O vacancy (at O128, a vacancy of O) in a stack of Al₂O₃ on cation-terminated In₀.₅Ga₀.₅As(001), by the reagent"], "model": "The clean cell has 262 atoms and is 11.8 × 11.7 Å in the plane. It repeats 19 Å of In₀.₅Ga₀.₅As and 13 Å of amorphous Al₂O₃, with no vacuum. The cell is a periodic stack of 19 Å of In₀.₅Ga₀.₅As(001), at its own r²SCAN lattice in the plane, and 13 Å of amorphous Al₂O₃, of about 3.2 g/cm³. The alloy is ordered, with In and Ga in alternate planes that are normal to the interface. The channel's two faces have 19 In–O, 14 Ga–O and 2 Ga–H bonds. The film has just enough oxygen to close every shell. The learned potentials NEP89 and PET-MAD melted the film and cooled it over about 140 ps, with restraints that kept the faces' chosen bonds, the layers and a small dipole, and kept it from crystallising. It was chosen from several such quenches for a clean gap and a weak field in the channel, in r²SCAN. r²SCAN made and undid 12 defects in it, to let it settle, and relaxed its atoms and its period. A real interface has many local structures, and this is only one model. The disorder of so small a cell leaves a built-in field of about 0.5 V/nm in the film, in HSE06, which shifts its levels with depth.", "method": "Plane-wave PAW DFT in our DFT code, with waves that fade out about a cutoff of 510 eV and end at 561, the one k-point (¼, ¼, ¼) and 0.01 eV of Gaussian smearing. A model of springs sketched routes for this step, with its possible partners and the sides from which they meet. A learned potential followed those, and proposed 4 routes. The meta-GGA r²SCAN took a single point at each one's top, and relaxed the ends of each, with all atoms free in a fixed lattice. It ran a climbing-image nudged elastic band of five inner images on 2 of them, and the one with about the lowest top is given, with a preference for the named bonds and for low ends. The screened hybrid HSE06 then relaxed that route's ends and band again. The values in the double range-separated hybrid HISS are single points on HSE06's structures. A charge's periodic images are removed by this study's own solution of Komsa and Pasquarello's model for layered dielectrics. A band edge is the bulk's in the same functional, lined up by the potential in its layer. Every functional's start, top and end were solved with a search for lower electronic states. This is one step at one site of one model, and another mechanism can be lower. The energies have no vibrations, tunnelling or temperature.", "known_errors": "Against 10 measured activation energies of H₂'s reaction with dangling bonds and of the H's loss, with zero-point terms, HSE06 was 0.35 eV off on average (16% of their size). That missed our marks, but beat predicting no change between like cases. The others' mean misses were: HISS 0.36 eV (17%), r²SCAN 0.39 eV (18%). At the Si and Ge of a channel, its barriers counted from H₂ in the gas were on average 0.33 eV too low (21%), and its energies to free an H atom 0.48 eV too high (18%). Some of the measured barriers count from H₂ dissolved in the oxide, which could move that first error by 0.1 eV (6%) either way. Those are all in Si, SiGe, SiC or SiO₂, and no other material's, passivant's or step's energy was checked. In 162 cases drawn at random, a wider search from another seed found a top over 0.1 eV lower in r²SCAN for 11, by up to 1.05 eV (65% of its barrier). In 124 cases, VASP's r²SCAN barrier on the same structures differed by 0.01 eV on average (0.9%).", "notes": ["In r²SCAN another route's end, with the products placed otherwise, lies 0.37 eV under this one's, so the barrier from there is that much higher.", "The two paths differ in whether Al220–O228 changes, so some of the functionals' spread may come from that."], "conventions": "The reaction energy is the end's less the start's. Each is this route's own local minimum, with the reactants or the products side by side, and their lowest form can lie well under it. Atoms keep their numbers in the clean stack, but for added ones and the site's own H, which follow those, and z runs across the layers. Each near atom is given in one periodic image, so a bond may cross the cell's edge. An IAO charge is an atom's charge in our DFT code's intrinsic atomic orbitals. This thin cell's gap is wider than the bulk's, so it can hold a carrier on atoms that it would leave in a thick layer.", "bonds_in_HSE06": {"broken": ["Ga8–H263", "O123–Al140", "Al140–H263", "O165–Al213", "Al220–O228"], "formed": ["Ga8–Al140", "O123–H263", "Al190–O228"]}, "barrier_eV": {"HSE06": 1.92, "HISS": 2.05, "r²SCAN": 1.92}, "reverse_barrier_eV": {"HSE06": 0.78, "HISS": 0.92, "r²SCAN": 0.65}, "reaction_energy_eV": {"HSE06": 1.14, "HISS": 1.12, "r²SCAN": 1.27}, "agreement_of_the_functionals": {"spread_of_the_barrier": "0.13 eV, or 7% of HSE06's barrier", "all_give_the_reaction_energy_one_sign": true}, "paths": {"HSE06": {"distance_along_it_angstrom": [0.0, 0.99, 2.08, 3.12, 3.89, 4.6, 5.42], "uncorrected_energy_eV": [0.0, 0.05, 0.42, 1.91, 1.17, 1.17, 1.13], "lengths_angstrom": {"In3–H263": [3.16, 3.27, 3.36, 2.79, 2.6, 2.64, 2.63], "Ga8–Al140": [3.03, 3.12, 3.0, 2.74, 2.57, 2.54, 2.52], "Ga8–H263": [1.67, 1.67, 1.71, 2.37, 2.93, 3.3, 3.97], "O123–Al140": [1.89, 1.95, 2.47, 2.69, 3.06, 3.1, 3.07], "O123–H263": [2.4, 2.4, 2.34, 1.37, 0.98, 0.96, 0.97], "Al140–H263": [1.83, 1.79, 1.69, 1.84, 2.28, 2.58, 3.17], "O165–Al213": [2.11, 2.25, 2.62, 2.64, 2.66, 2.67, 2.65], "Al190–O228": [2.8, 2.58, 2.37, 2.33, 2.28, 2.25, 2.24], "Al220–O228": [2.06, 2.69, 2.97, 3.06, 3.13, 3.12, 3.11]}}, "r²SCAN": {"distance_along_it_angstrom": [0.0, 0.72, 1.63, 2.41, 3.11, 3.9, 4.63], "uncorrected_energy_eV": [0.0, 0.07, 0.74, 1.92, 1.33, 1.31, 1.26], "lengths_angstrom": {"In3–H263": [3.3, 3.32, 3.23, 2.78, 2.61, 2.64, 2.63], "Ga8–Al140": [3.12, 3.11, 2.91, 2.74, 2.58, 2.54, 2.52], "Ga8–H263": [1.66, 1.65, 1.82, 2.39, 2.89, 3.34, 3.93], "O123–Al140": [1.94, 1.99, 2.63, 2.69, 3.01, 3.06, 3.03], "O123–H263": [2.44, 2.4, 2.17, 1.36, 0.99, 0.97, 0.97], "Al140–H263": [1.8, 1.77, 1.68, 1.83, 2.24, 2.61, 3.14], "O165–Al213": [2.15, 2.48, 2.59, 2.59, 2.61, 2.62, 2.59], "Al190–O228": [2.55, 2.44, 2.31, 2.3, 2.26, 2.22, 2.22]}}}, "hydrogen's_vibrations_in_r²SCAN": {"moving_atoms_with_all_others_held": ["H263"], "harmonic_modes_per_cm": {"start": [612, 1041, 1666], "top": ["1328i", 800, 1371], "end": [606, 945, 3539]}, "zero_point_energy_to_add_eV": {"barrier": {"H": -0.071, "D": -0.05}, "reverse_barrier": {"H": -0.181, "D": -0.128}, "reaction_energy": {"H": 0.11, "D": 0.078}}}, "rates": {"about": "Estimates as (kT/h) exp(−barrier/kT), with any zero-point term above, and with no entropy or tunnelling. They are for atoms that already lie as at that end, so the supply of a reactant isn't in them. A barrier under 0.15 eV has none, nor has a path with no top between its ends, or an end that is held or that lies over a dip. The isotope ratio is from the harmonic partition functions of the modes above. An error of 0.1 eV is a factor of 18 at 125 °C, and of 6 at 400 °C.", "forward at 125 °C": {"log10_per_second": {"HSE06": -10.5, "HISS": -12.1, "r²SCAN": -10.5}, "spread_in_decades": 1.6, "rate_over_that_with_D_for_every_moving_H": 2.0}, "forward at 400 °C": {"log10_per_second": {"HSE06": -0.7, "HISS": -1.7, "r²SCAN": -0.7}, "spread_in_decades": 1.0, "rate_over_that_with_D_for_every_moving_H": 1.6}, "reverse at 125 °C": {"log10_per_second": {"HSE06": 5.3, "HISS": 3.6, "r²SCAN": 7.0}, "spread_in_decades": 3.4, "rate_over_that_with_D_for_every_moving_H": 5.0}, "reverse at 400 °C": {"log10_per_second": {"HSE06": 8.7, "HISS": 7.6, "r²SCAN": 9.6}, "spread_in_decades": 2.0, "rate_over_that_with_D_for_every_moving_H": 2.7}}, "electrons_in_HSE06": {"gap of In₀.₅Ga₀.₅As, eV": 0.52, "start": {"iao_charges": {"H263": -0.19, "Al140": 1.28, "Ga8": 0.53, "In3": 0.78, "O123": -0.86}}, "top": {"iao_charges": {"H263": 0.17, "Al140": 1.08, "Ga8": 0.33, "In3": 0.77, "O123": -0.83}}, "end": {"iao_charges": {"H263": 0.39, "Al140": 1.03, "Ga8": 0.21, "In3": 0.74, "O123": -0.76}, "localised orbitals over the valence edge of In₀.₅Ga₀.₅As": [{"eV": -0.72, "spin": "both", "filling": 1.0, "largest_shares": {"Ga8": 0.14, "Al140": 0.12, "As15": 0.07, "As16": 0.05}}]}}, "ends_in_HSE06": {"start": [{"atom": "H263", "bonds_angstrom": {"Ga8": 1.671, "Al140": 1.831}, "bond_angles_degrees": [120.0]}, {"atom": "Al140", "bonds_angstrom": {"O178": 1.771, "O175": 1.776, "O169": 1.811, "H263": 1.831, "O123": 1.887}}, {"atom": "Ga8", "bonds_angstrom": {"H263": 1.671, "O120": 1.841, "As16": 2.447, "As15": 2.479}, "bond_angles_degrees": [95.6, 101.5, 104.1, 104.3, 123.9, 130.0]}, {"atom": "In3", "bonds_angstrom": {"O123": 2.143, "O118": 2.161, "As14": 2.589, "As11": 2.627}, "bond_angles_degrees": [91.6, 100.4, 110.4, 112.1, 114.9, 122.8]}, {"atom": "O123", "bonds_angstrom": {"Al225": 1.763, "Al140": 1.887, "In3": 2.143}, "bond_angles_degrees": [110.5, 114.0, 135.1]}], "end": [{"atom": "H263", "bonds_angstrom": {"O123": 0.967}}, {"atom": "Al140", "bonds_angstrom": {"O175": 1.757, "O169": 1.759, "O178": 1.769, "Ga8": 2.522}, "bond_angles_degrees": [82.9, 84.7, 103.4, 108.3, 121.2, 135.4]}, {"atom": "Ga8", "bonds_angstrom": {"O120": 1.931, "As16": 2.458, "Al140": 2.522, "As15": 2.56}, "bond_angles_degrees": [90.3, 97.7, 103.1, 104.9, 115.2, 136.1]}, {"atom": "In3", "bonds_angstrom": {"O118": 2.112, "O123": 2.193, "As14": 2.562, "As11": 2.583}, "bond_angles_degrees": [93.1, 96.1, 111.0, 114.1, 117.1, 122.7]}, {"atom": "O123", "bonds_angstrom": {"H263": 0.967, "Al225": 1.798, "In3": 2.193}, "bond_angles_degrees": [105.9, 109.4, 122.2]}]}, "near_atoms_in_HSE06_angstrom": {"start": {"H263": [-0.33, 0.78, 0.54], "O123": [0.69, -0.99, -0.71], "Al140": [-0.68, 0.22, -1.17], "Ga8": [-1.51, 1.59, 1.41], "O178": [0.14, 1.2, -2.39], "In3": [1.55, -1.69, 1.13], "Al225": [1.32, -1.92, -2.08], "O169": [-1.85, -0.82, -2.09], "O175": [-2.13, 1.24, -1.03], "Al144": [1.44, 2.27, -1.97], "O232": [0.38, -1.55, -3.48], "As15": [-2.81, -0.21, 2.51], "O216": [3.04, 1.42, -1.9], "O251": [0.88, 3.6, -0.88], "O120": [-2.79, 2.78, 0.84], "As16": [0.05, 3.06, 2.59], "As14": [-0.16, -3.01, 2.56], "Al237": [-1.38, -1.58, -3.55], "O227": [0.9, -3.63, -1.87], "O183": [2.99, -1.64, -2.52], "As11": [3.06, -0.18, 2.66], "Al220": [-3.0, 2.79, -0.96], "Al221": [-3.02, 0.56, -2.49], "O118": [2.48, -3.52, 0.45], "Al193": [-0.49, 2.33, -3.87], "Al172": [3.68, -0.01, -2.97], "O240": [-2.15, 1.48, -3.84], "Al197": [1.58, -4.69, -0.6], "Al213": [-0.39, 4.96, -1.38], "O228": [-4.4, 1.54, -1.81], "O165": [-1.98, -5.56, -2.04], "Al190": [-5.44, 4.11, -2.25]}, "top, those over 0.1 Å from the start": {"H263": [0.0, 0.0, 0.0], "O123": [0.87, -0.95, -0.46], "Al140": [-1.17, 0.62, -1.28], "Ga8": [-1.28, 1.5, 1.32], "O178": [-0.05, 1.36, -2.39], "In3": [1.73, -1.78, 1.27], "Al225": [1.25, -1.83, -1.96], "O169": [-2.11, -0.56, -2.13], "O175": [-2.64, 1.55, -1.24], "O232": [0.25, -1.41, -3.32], "As15": [-2.71, -0.2, 2.48], "O251": [1.02, 3.56, -0.84], "O120": [-2.44, 2.95, 0.92], "As16": [0.2, 2.97, 2.58], "Al237": [-1.51, -1.43, -3.47], "O183": [2.89, -1.67, -2.55], "As11": [3.17, -0.22, 2.76], "Al220": [-2.77, 3.2, -0.8], "Al221": [-3.4, 0.83, -2.71], "O118": [2.61, -3.56, 0.5], "Al193": [-0.55, 2.42, -3.94], "O240": [-2.26, 1.61, -3.95], "Al197": [1.68, -4.65, -0.58], "Al213": [-0.1, 4.92, -1.3], "O228": [-4.98, 1.65, -2.24], "O165": [-2.21, -5.43, -2.05], "Al190": [-5.44, 3.93, -2.21]}, "end, those over 0.1 Å from the start": {"H263": [1.76, -0.19, -0.63], "O123": [1.24, -1.0, -0.55], "Al140": [-1.23, 0.72, -1.16], "Ga8": [-1.28, 1.57, 1.21], "O178": [-0.09, 1.37, -2.34], "In3": [1.78, -1.86, 1.39], "O169": [-2.09, -0.52, -2.07], "O175": [-2.73, 1.62, -1.28], "O232": [0.27, -1.41, -3.31], "As15": [-2.69, -0.14, 2.5], "O216": [2.91, 1.3, -1.84], "O251": [1.01, 3.57, -0.83], "O120": [-2.51, 3.03, 0.94], "As16": [0.15, 3.0, 2.61], "Al237": [-1.51, -1.39, -3.41], "O183": [2.96, -1.7, -2.64], "As11": [3.16, -0.19, 2.8], "Al220": [-2.82, 3.24, -0.79], "Al221": [-3.42, 0.87, -2.73], "O118": [2.63, -3.59, 0.52], "Al193": [-0.57, 2.41, -3.93], "Al172": [3.62, -0.06, -3.02], "O240": [-2.26, 1.62, -3.97], "Al197": [1.69, -4.68, -0.55], "Al213": [-0.11, 4.92, -1.29], "O228": [-5.05, 1.68, -2.28], "O165": [-2.22, -5.41, -2.06], "Al190": [-5.46, 3.88, -2.23]}}, "other_routes_in_r²SCAN": ["Its top lies 0.07 eV over the given one's."], "run_times": ["r²SCAN relaxation in our DFT code (262 atoms): 176 s on 16 vCPUs (AMD EPYC).", "r²SCAN single point with a search for lower states in our DFT code, 4 runs (262 atoms): 114 to 330 s each on 32 vCPUs (AMD EPYC, Intel Xeon).", "sketches of the reaction's routes from a model of springs: 5 s on 2 vCPUs (AMD EPYC).", "searches for saddles and their ends with a learned potential, and not DFT (262 atoms): 29 s on one shared H100.", "r²SCAN single point in our DFT code, 4 runs (262 atoms): 86 to 171 s each on 16 vCPUs (AMD EPYC, Intel Xeon, Intel Xeon 6975P-C).", "r²SCAN relaxation of a reaction's end in our DFT code, 8 runs (262 atoms): 138 to 329 s each on 16 vCPUs (AMD EPYC, AMD EPYC 9755, Intel Xeon).", "r²SCAN elastic band in our DFT code, 2 runs (262 atoms): 1,180 to 1,755 s each on 32 vCPUs (AMD EPYC 9755).", "HSE06 relaxation in our DFT code (262 atoms): 330 s on 32 vCPUs (AMD EPYC).", "HSE06 single point with a search for lower states in our DFT code (262 atoms): 55 s on one H200.", "HSE06 relaxation of a reaction's end in our DFT code, 2 runs (262 atoms): 283 to 657 s each on 32 vCPUs (AMD EPYC, Intel Xeon).", "HSE06 elastic band in our DFT code (262 atoms): 145 s on one H100.", "HSE06 single point with a search for lower states in our DFT code, 3 runs (262 atoms): 55 to 56 s each on one H100.", "HISS single point with a search for lower states in our DFT code, 4 runs (262 atoms): 68 to 82 s each on one H100.", "r²SCAN displacements of hydrogen in our DFT code, 3 runs (262 atoms): 258 to 651 s each on 16 vCPUs (AMD EPYC, Intel Xeon)."]}